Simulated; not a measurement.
{"material": "amorphous La₄₁Hf₂₄Nb₁₈Ti₁₇ oxide", "family": "optical oxide films and glasses", "design": {"base": "La", "second": "Hf", "second_percent": 24, "third": "Ti", "third_percent": 17, "fourth": "Nb", "fourth_percent": 18}, "nominal_atomic_percent": {"Hf": 8.32, "La": 14.21, "Nb": 6.24, "O": 65.34, "Ti": 5.89}, "method": "One cell of this glass, which learned potentials quenched from the melt and DFT then relaxed. One cell's values scatter about the glass's. Springs kept the hot anions from pairing. So fast a quench leaves more disorder than a real glass has, and the composition may really crystallise or unmix. VASP then calculated the cells in r²SCAN+rVV10 at one k-point, without spin. A cell counts as relaxed if no force is over 0.15 eV/Å. A learned potential proposes how the ions follow a strain or a field, and directions in which it slides are pinned. That can leave one cell's modulus a fifth too high. The moduli are Voigt's averages, an upper bound. Neighbours are counted within 1.32 times the cation's usual distance to its three nearest anions, and their means are over the cations. The mean bond length averages each kind of bond's median. The formation energy is from the elements' crystals and molecules, whose runs had their own cutoff and k-meshes, with no correction. The electrons' responses are plain r²SCAN's. The spectrum is of independent electrons on a finer mesh, with the empty bands raised by HSE06's shift. Tauc's line is fitted where α is 30,000 to 200,000 per cm, and no gap is given where it ends well below the cells' lowest transitions. The index is at 633 nm, from ε∞ in a finite field, with that spectrum's dispersion.", "check_against_measurements": {"summary": "Against measurements on dense films and bulk glasses of oxides and oxynitrides, this method's mean error, and its root-mean-square error in a change, were: density 1% low and 5% (45 cases); Young's modulus 18% low and 21% (29 cases); index 1% high and 3% (34 cases); dielectric constant κ 3% low and 37% (76 cases); Tauc gap 13% low and 23% (31 cases, and 1 with no value). Over amorphous materials of all sorts, they were 1% high and 2% for 50 bond lengths, and 1% high and 13% for 53 coordination numbers. No formation energy or thermal conductivity was compared.", "properties": {"density": {"bar": "met", "least_change_taken_as_resolved": "12%"}, "Young's modulus": {"bar": "missed, with an error in a change of 21% (23% among films), against a bar of 11% and 64% for predicting no change", "least_change_taken_as_resolved": "26%"}, "refractive index": {"bar": "missed, with an error in a change of 4.1% among films, against a bar of 3.5% and 19% for predicting no change", "least_change_taken_as_resolved": "7%"}, "dielectric constant κ": {"bar": "missed, with an error in a change of 37% (45% among films), against a bar of 15% and 90% for predicting no change", "least_change_taken_as_resolved": "57%"}, "Tauc gap": {"bar": "missed, with an error in a change of 23%, against a bar of 9% and 39% for predicting no change", "least_change_taken_as_resolved": "26%"}, "mean bond length": {"bar": "missed, with an error in a change of 2.7% among films, against a bar of 2% and 22% for predicting no change", "least_change_taken_as_resolved": "4%"}, "mean coordination number": {"bar": "missed, with an error in a change of 13% (15% among films), against a bar of 10% and 69% for predicting no change", "least_change_taken_as_resolved": "17%"}}}, "known_limit": "In the comparison with measurements, five of nine films with much La or Zr had a calculated κ of 1.6 to 1.8 times the measured one, though two of LaLuO₃ had a third too little. So a rise in κ that comes from adding either may not be real.", "atoms_in_the_cell": {"Hf": 8, "La": 14, "Nb": 6, "O": 64, "Ti": 6}, "density_g_per_cm3": 6.28, "youngs_modulus_gpa": 86.147, "mean_coordination": 6.471, "mean_bond_length_angstrom": 2.263, "formation_energy_ev_per_atom": -3.533, "static_dielectric_constant": 21.26, "refractive_index": 2.115, "tauc_gap_ev": 4.453, "bulk_modulus_gpa": 79.113, "shear_modulus_gpa": 32.668, "electronic_dielectric_constant": 4.305, "hse06_gap_between_levels_at_gamma_ev": 4.33, "failures": [], "structure_from_the_learned_potential": {"cubic_cell_side_angstrom": 11.205, "positions_angstrom": {"Hf": [[11.185, 9.532, 5.349], [11.176, 4.066, 4.197], [0.979, 9.938, 1.393], [7.749, 0.65, 5.511], [11.024, 1.574, 6.082], [9.555, 0.583, 8.579], [3.108, 4.129, 8.676], [5.496, 7.025, 5.979]], "La": [[10.278, 7.262, 2.709], [2.157, 1.129, 3.249], [3.716, 0.584, 6.813], [1.338, 6.444, 10.618], [6.33, 3.155, 7.577], [2.726, 7.601, 3.04], [9.129, 7.215, 7.992], [5.241, 6.819, 9.424], [5.97, 2.954, 3.458], [9.631, 0.407, 2.797], [8.579, 9.471, 11.012], [5.375, 10.295, 2.387], [0.212, 2.615, 11.147], [1.626, 7.034, 6.884]], "Nb": [[6.45, 6.777, 2.193], [7.914, 1.825, 0.254], [9.235, 5.443, 11.105], [0.954, 9.886, 8.492], [3.676, 10.326, 10.227], [3.395, 4.454, 5.193]], "O": [[9.435, 8.579, 4.437], [1.666, 3.944, 9.915], [4.597, 3.17, 5.522], [6.454, 2.952, 1.113], [7.627, 9.837, 6.551], [11.18, 5.69, 8.19], [10.997, 11.04, 7.261], [5.768, 5.661, 0.836], [3.625, 6.473, 5.273], [8.748, 1.635, 6.999], [7.51, 0.163, 1.044], [1.675, 1.12, 5.655], [0.87, 7.823, 4.622], [9.495, 1.119, 10.499], [7.733, 10.942, 9.023], [10.128, 9.556, 1.451], [2.02, 3.526, 4.276], [9.713, 7.123, 10.461], [0.526, 0.721, 1.394], [7.222, 3.773, 5.425], [1.78, 10.011, 10.738], [9.179, 2.651, 1.288], [10.926, 5.035, 0.649], [8.405, 5.816, 1.528], [0.984, 7.87, 1.479], [6.728, 5.863, 3.871], [2.817, 5.828, 1.076], [4.435, 0.083, 0.331], [4.847, 4.316, 9.808], [9.829, 0.083, 5.144], [2.409, 11.134, 8.709], [7.489, 8.273, 1.765], [7.615, 7.045, 6.034], [10.409, 10.029, 9.425], [4.976, 10.621, 8.702], [6.038, 1.011, 6.436], [3.079, 6.162, 8.896], [2.017, 2.984, 1.586], [10.923, 2.231, 8.231], [1.352, 8.148, 8.939], [4.917, 7.809, 2.246], [8.82, 4.927, 7.157], [2.38, 4.586, 6.798], [4.249, 8.625, 10.543], [4.558, 0.979, 3.412], [7.201, 8.409, 9.196], [9.69, 4.022, 9.762], [0.523, 10.355, 3.539], [4.034, 4.703, 3.278], [7.456, 10.425, 3.944], [0.996, 5.491, 3.112], [7.138, 2.698, 9.922], [4.043, 2.454, 8.052], [7.844, 1.737, 3.878], [7.422, 5.376, 10.107], [10.676, 8.334, 6.989], [1.74, 9.519, 6.67], [11.008, 3.686, 6.12], [10.919, 2.165, 3.924], [2.846, 9.903, 2.344], [9.56, 5.289, 4.228], [5.913, 8.46, 4.557], [5.255, 8.298, 7.414], [5.492, 5.435, 7.225]], "Ti": [[6.225, 4.19, 10.915], [6.549, 9.798, 8.176], [8.081, 5.283, 5.319], [10.321, 4.127, 7.985], [2.45, 4.558, 2.26], [7.664, 8.914, 4.924]]}}, "structure_relaxed_by_dft": {"cubic_cell_side_angstrom": 11.149, "positions_angstrom": {"Hf": [[0.085, 9.594, 5.295], [11.139, 4.091, 4.222], [0.993, 9.898, 1.346], [7.663, 0.681, 5.403], [10.881, 1.592, 6.065], [9.443, 0.526, 8.543], [3.105, 4.158, 8.652], [5.578, 6.886, 5.886]], "La": [[10.276, 7.254, 2.675], [2.137, 1.152, 3.192], [3.647, 0.641, 6.74], [1.226, 6.391, 10.513], [6.363, 3.084, 7.546], [2.817, 7.546, 2.925], [9.186, 7.262, 8.022], [5.24, 6.818, 9.339], [6.053, 3.196, 3.347], [9.569, 0.396, 2.725], [8.5, 9.367, 10.99], [5.361, 10.44, 2.315], [0.17, 2.594, 11.053], [1.663, 7.034, 6.803]], "Nb": [[6.505, 6.775, 2.456], [7.757, 1.75, 0.138], [9.112, 5.309, 0.095], [0.94, 9.868, 8.463], [3.632, 10.326, 10.1], [3.379, 4.427, 5.132]], "O": [[9.469, 8.664, 4.364], [1.568, 3.945, 9.772], [4.688, 3.244, 5.44], [6.148, 2.563, 1.037], [7.675, 9.821, 6.524], [0.0, 5.728, 8.17], [10.904, 10.969, 7.205], [5.898, 5.161, 1.476], [3.669, 6.448, 5.229], [8.686, 1.576, 6.952], [7.462, 0.058, 1.019], [1.549, 1.009, 5.576], [1.025, 7.928, 4.54], [9.435, 1.038, 10.482], [7.577, 10.972, 9.029], [10.113, 9.502, 1.408], [1.994, 3.445, 4.283], [9.61, 6.99, 10.568], [0.495, 0.736, 1.318], [7.444, 3.554, 5.438], [1.701, 9.982, 10.585], [8.882, 2.874, 1.066], [10.868, 4.946, 0.761], [8.4, 5.756, 1.776], [1.031, 7.834, 1.411], [6.623, 5.631, 4.152], [2.797, 5.784, 0.974], [4.387, 0.162, 0.245], [4.69, 4.429, 9.967], [9.742, 0.12, 5.067], [2.341, 0.064, 8.662], [7.651, 8.138, 1.891], [7.714, 7.057, 6.043], [10.234, 9.857, 9.289], [4.872, 10.562, 8.562], [5.986, 0.929, 6.426], [3.065, 6.192, 8.778], [2.009, 2.957, 1.518], [10.804, 2.192, 8.236], [1.256, 8.11, 8.878], [5.002, 7.695, 1.941], [8.762, 4.924, 7.263], [2.39, 4.586, 6.747], [4.174, 8.611, 10.403], [4.482, 1.006, 3.437], [7.164, 8.397, 9.112], [9.627, 4.066, 9.741], [0.525, 10.374, 3.442], [3.925, 4.751, 3.235], [7.314, 10.336, 3.974], [1.038, 5.508, 3.144], [7.013, 2.724, 9.845], [4.06, 2.516, 7.993], [7.707, 1.661, 3.68], [7.252, 5.359, 10.377], [10.662, 8.275, 6.802], [1.803, 9.528, 6.69], [10.955, 3.688, 6.144], [10.761, 2.231, 3.883], [2.862, 9.867, 2.28], [9.574, 5.378, 4.334], [6.112, 8.089, 4.23], [5.324, 8.291, 7.217], [5.614, 5.409, 7.233]], "Ti": [[6.042, 4.114, 11.087], [6.5, 9.788, 8.065], [8.12, 5.19, 5.424], [10.3, 4.133, 8.014], [2.397, 4.553, 2.174], [7.749, 8.837, 4.908]]}}, "run_times": ["melt and quench on the learned potential PET-MAD-S 1.6 (with VASP's single points, to correct its pressure), 6 runs (98 to 101 atoms): 5,557 to 30,570 s each on 4 vCPUs (AMD EPYC, Intel Xeon).", "r²SCAN+rVV10 relaxation in VASP, 6 runs (98 to 101 atoms): 665 to 4,381 s each on 16 vCPUs (AMD EPYC, Intel Xeon).", "r²SCAN response to a field in VASP, 4 runs (98 to 101 atoms): 2,426 to 5,354 s each on 16 vCPUs (AMD EPYC, Intel Xeon).", "r²SCAN+rVV10 force constants in VASP, 4 runs (98 to 101 atoms): 908 to 4,085 s each on 16 vCPUs (AMD EPYC, Intel Xeon).", "r²SCAN+rVV10 elastic constants in VASP, 6 runs (98 to 101 atoms): 1,183 to 3,007 s each on 16 vCPUs (AMD EPYC, Intel Xeon).", "HSE06 levels in VASP, 4 runs (98 to 101 atoms): 522 to 757 s each on 16 vCPUs (AMD EPYC, Intel Xeon).", "r²SCAN optical spectrum in VASP, 4 runs (98 to 101 atoms): 1,148 to 2,100 s each on 16 vCPUs (AMD EPYC)."]}